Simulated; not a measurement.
{"material": "monolayer WSi₂N₄ on RuAl(110)", "family": "contacts to monolayer semiconductors", "design": {"channel": "WSi2N4", "contact": "RuAl", "face": null}, "system": "monolayer WSi₂N₄ on RuAl(110)", "channel": "WSi₂N₄", "contact": "RuAl", "contact_structure": "B2", "contact_face": "(110)", "method": "One unstrained sheet on a slab of the contact, relaxed in r²SCAN+rVV10 by our DFT code, with 0.1 eV of Gaussian smearing, from a structure that the learned potential PET-MAD had chosen and relaxed. The free sheet's HSE06 band edges, with spin–orbit shifts from r²SCAN in VASP, are placed by the electrostatic potential at the sheet's innermost atoms. The values are the cells' weighted mean.", "check_against_measurements": {"summary": "Against published spectra of 18 monolayers on clean conductors (such as those of Bruix et al.), hole barriers were 0.20 eV off (root mean square, and 0.64 at worst), and the change from one channel to another 0.13 eV off, while three monolayer transistors' electron barriers (Xing et al. and Liu et al.) were 0.16 to 0.63 eV under the calculated ones. The change from one contact to another is much less sure: in those spectra it was 0.23 eV off, no better than predicting no change (0.20), and in devices, mostly of thicker flakes that were calculated as one sheet, it was 0.34 eV off against 0.42, a gain that rests on one laboratory's series, with only 5 of 14 large calculated changes measured at half their size or more. One more measured contact gave no result, as its relaxation didn't settle. A later comparison, with one spectrum each of MoSSe, WSSe, PtTe₂, phosphorene, arsenene and PbI₂ (such as that of Sakano et al.), was worse: their hole barriers were 0.38 eV off (0.73 for phosphorene), and a change of channel 0.41 eV, against 0.73 for predicting none. Beyond those, only the dichalcogenides of Mo and W, PtSe₂, InSe and GaSe were compared. The other properties, the metallic compounds and most of the other contacts weren't.", "properties": {"electron barrier": {"bar": "missed, with an error of 0.23 eV in a change of contact in spectra, against 0.20 for predicting no change, though it met the bar in devices and, over all the spectra, for a change of channel", "least_change_taken_as_resolved": "0.45 eV"}, "hole barrier": {"bar": "missed, with an error of 0.23 eV in a change of contact in spectra, against 0.20 for predicting no change, though it met the bar in devices and, over all the spectra, for a change of channel", "least_change_taken_as_resolved": "0.45 eV"}}, "failed": {"a barrier's change between two contacts, against spectra": "an error in a change of 0.23 eV, against a bar of 0.40 and 0.20 for predicting no change, though it beat that against devices"}}, "limits": "This is an ideal, clean and static contact to an undoped sheet, unlike a metal that is evaporated straight onto one. The free sheet's edges are moved rigidly, which leaves out the contact's screening of the gap and the mixing of their states. Barriers read from transistors can be far lower. Only pure Fe, Co and Ni have spin, and no charge density wave is looked for, though a contact's free top layer can relax into one. The sheet can shift one thin slab's work function by up to about 0.3 eV.", "definitions": "The electron barrier is the sheet's conduction edge less the Fermi level, and the hole barrier the Fermi level less its valence edge. The spacing is between the two facing planes of atoms. The work of separation parts the two without letting either relax.", "free_sheet": {"structure": "MoSi₂N₄ type (α₁)", "lattice_A": [2.892, 2.892], "ionisation_energy_eV": 5.548, "electron_affinity_eV": 2.854}, "values": {"electron_barrier_eV": 1.243, "hole_barrier_eV": 1.451, "work_function_of_slab_underside_eV": 4.878, "vacuum_level_change_on_adding_sheet_eV": -0.776, "rigid_work_of_separation_J_per_m2": 0.415, "spacing_between_outer_planes_A": 3.331}, "cells": [{"contact_thickness": "5 planes", "contact_strains": [-0.0083, -0.0284], "area_A2": 72.42, "weight": 0.5, "values": {"electron_barrier_eV": 1.254, "hole_barrier_eV": 1.44, "work_function_of_slab_underside_eV": 4.891, "vacuum_level_change_on_adding_sheet_eV": -0.779, "rigid_work_of_separation_J_per_m2": 0.418, "spacing_between_outer_planes_A": 3.325}, "largest_force_eV_per_A": 0.012, "structure_from_learned_potential": {"cell_A": [[0.0, 5.009, 0.0], [-14.459, 0.0, 0.0], [0.0, 0.0, 32.365]], "symbols": ["W", "N", "Si", "N", "N", "Si", "N", "W", "N", "Si", "N", "N", "Si", "N", "W", "N", "Si", "N", "N", "Si", "N", "W", "N", "Si", "N", "N", "Si", "N", "W", "N", "Si", "N", "N", "Si", "N", "W", "N", "Si", "N", "N", "Si", "N", "W", "N", "Si", "N", "N", "Si", "N", "W", "N", "Si", "N", "N", "Si", "N", "W", "N", "Si", "N", "N", "Si", "N", "W", "N", "Si", "N", "N", "Si", "N", "Ru", "Ru", "Ru", "Ru", "Ru", "Ru", "Al", "Al", "Al", "Al", "Al", "Al", "Ru", "Ru", "Ru", "Ru", "Ru", "Ru", "Al", "Al", "Al", "Al", "Al", "Al", "Ru", "Ru", "Ru", "Ru", "Ru", "Ru", "Al", "Al", "Al", "Al", "Al", "Al", "Ru", "Ru", "Ru", "Ru", "Ru", "Ru", "Al", "Al", "Al", "Al", "Al", "Al", "Ru", "Ru", "Ru", "Ru", "Ru", "Ru", "Al", "Al", "Al", "Al", "Al", "Al"], "positions_A": [[-20.536, 3.708, 21.841], [-20.545, 5.375, 23.109], [-20.54, 5.37, 24.837], [-19.095, 4.54, 25.357], [-20.533, 5.375, 20.56], [-20.515, 5.386, 18.841], [-19.071, 4.537, 18.372], [-21.98, 6.21, 21.822], [-21.989, 7.877, 23.092], [-21.985, 7.872, 24.821], [-20.542, 7.04, 25.344], [-21.971, 7.891, 20.544], [-21.966, 7.892, 18.83], [-20.507, 7.058, 18.346], [-17.641, 3.702, 21.873], [-17.646, 5.374, 23.136], [-17.644, 5.374, 24.861], [-16.194, 4.541, 25.364], [-17.64, 5.37, 20.608], [-17.64, 5.367, 18.901], [-16.212, 4.523, 18.386], [-19.091, 6.208, 21.859], [-19.097, 7.878, 23.126], [-19.093, 7.877, 24.852], [-17.644, 7.046, 25.365], [-19.081, 7.88, 20.593], [-19.072, 7.881, 18.883], [-17.636, 7.031, 18.398], [-14.746, 3.7, 21.854], [-14.742, 5.371, 23.122], [-14.746, 5.371, 24.849], [-13.296, 4.534, 25.341], [-14.757, 5.367, 20.584], [-14.763, 5.362, 18.871], [-13.329, 4.524, 18.337], [-16.193, 6.205, 21.87], [-16.191, 7.877, 23.134], [-16.195, 7.878, 24.86], [-14.743, 7.042, 25.355], [-16.196, 7.874, 20.603], [-16.2, 7.868, 18.893], [-14.766, 7.031, 18.369], [-11.858, 3.7, 21.82], [-11.852, 5.369, 23.09], [-11.855, 5.366, 24.82], [-10.41, 4.529, 25.32], [-11.865, 5.374, 20.537], [-11.867, 5.359, 18.817], [-10.406, 4.532, 18.322], [-13.302, 6.204, 21.836], [-13.296, 7.874, 23.105], [-13.3, 7.873, 24.834], [-11.853, 7.035, 25.329], [-13.301, 7.869, 20.558], [-13.316, 7.863, 18.843], [-11.874, 7.025, 18.258], [-8.969, 3.701, 21.812], [-8.97, 5.369, 23.082], [-8.969, 5.365, 24.812], [-7.527, 4.532, 25.33], [-8.956, 5.37, 20.535], [-8.958, 5.38, 18.82], [-7.497, 4.562, 18.269], [-10.413, 6.203, 21.811], [-10.412, 7.872, 23.082], [-10.412, 7.869, 24.812], [-8.969, 7.033, 25.321], [-10.428, 7.867, 20.533], [-10.416, 7.872, 18.815], [-8.957, 7.057, 18.328], [-2.397, 3.356, 15.529], [0.029, 0.015, 15.544], [-4.838, 1.653, 15.548], [-9.64, 3.335, 15.562], [-7.275, -0.082, 15.66], [-12.02, 1.728, 15.669], [-2.405, 0.85, 15.404], [-14.443, 2.51, 15.459], [-4.835, 4.165, 15.476], [-9.646, 0.835, 15.415], [-7.229, 2.439, 15.407], [-12.045, 4.216, 15.424], [-3.615, 0.0, 13.383], [-1.205, 1.67, 13.383], [-6.025, 3.339, 13.383], [-10.844, 0.0, 13.383], [-8.435, 1.67, 13.383], [-13.254, 3.339, 13.383], [-3.615, 2.504, 13.424], [-1.205, 4.174, 13.424], [-6.025, 0.835, 13.424], [-10.844, 2.504, 13.424], [-8.435, 4.174, 13.424], [-13.254, 0.835, 13.424], [-4.82, 1.67, 11.27], [-2.41, 3.339, 11.27], [-7.23, 0.0, 11.27], [-12.049, 1.67, 11.27], [-9.64, 3.339, 11.27], [0.0, 5.009, 11.27], [-4.82, 4.174, 11.259], [-2.41, 0.835, 11.259], [-7.23, 2.504, 11.259], [-12.049, 4.174, 11.259], [-9.64, 0.835, 11.259], [0.0, 2.504, 11.259], [-6.025, 3.339, 9.139], [-3.615, 0.0, 9.139], [-8.435, 1.67, 9.139], [-13.254, 3.339, 9.139], [-10.844, 0.0, 9.139], [-1.205, 1.67, 9.139], [-6.025, 0.835, 9.123], [-3.615, 2.504, 9.123], [-8.435, 4.174, 9.123], [-13.254, 0.835, 9.123], [-10.844, 2.504, 9.123], [-1.205, 4.174, 9.123], [-7.23, 0.0, 7.0], [-4.82, 1.67, 7.0], [-9.64, 3.339, 7.0], [0.0, 0.0, 7.0], [-12.049, 1.67, 7.0], [-2.41, 3.339, 7.0], [-7.23, 2.504, 7.031], [-4.82, 4.174, 7.031], [-9.64, 0.835, 7.031], [0.0, 2.504, 7.031], [-12.049, 4.174, 7.031], [-2.41, 0.835, 7.031]]}, "structure_after_dft": {"cell_A": [[0.0, 5.009, 0.0], [-14.459, 0.0, 0.0], [0.0, 0.0, 32.365]], "symbols": ["W", "N", "Si", "N", "N", "Si", "N", "W", "N", "Si", "N", "N", "Si", "N", "W", "N", "Si", "N", "N", "Si", "N", "W", "N", "Si", "N", "N", "Si", "N", "W", "N", "Si", "N", "N", "Si", "N", "W", "N", "Si", "N", "N", "Si", "N", "W", "N", "Si", "N", "N", "Si", "N", "W", "N", "Si", "N", "N", "Si", "N", "W", "N", "Si", "N", "N", "Si", "N", "W", "N", "Si", "N", "N", "Si", "N", "Ru", "Ru", "Ru", "Ru", "Ru", "Ru", "Al", "Al", "Al", "Al", "Al", "Al", "Ru", "Ru", "Ru", "Ru", "Ru", "Ru", "Al", "Al", "Al", "Al", "Al", "Al", "Ru", "Ru", "Ru", "Ru", "Ru", "Ru", "Al", "Al", "Al", "Al", "Al", "Al", "Ru", "Ru", "Ru", "Ru", "Ru", "Ru", "Al", "Al", "Al", "Al", "Al", "Al", "Ru", "Ru", "Ru", "Ru", "Ru", "Ru", "Al", "Al", "Al", "Al", "Al", "Al"], "positions_A": [[-20.541, 3.692, 22.035], [-20.544, 5.362, 23.286], [-20.542, 5.361, 25.02], [-19.097, 4.527, 25.517], [-20.54, 5.362, 20.782], [-20.536, 5.365, 19.046], [-19.091, 4.526, 18.575], [-21.987, 6.197, 22.03], [-21.99, 7.866, 23.281], [-21.988, 7.864, 25.016], [-20.543, 7.03, 25.514], [-21.985, 7.869, 20.777], [-21.984, 7.869, 19.043], [-20.534, 7.035, 18.564], [-17.649, 3.691, 22.044], [-17.65, 5.361, 23.293], [-17.65, 5.362, 25.027], [-16.202, 4.527, 25.52], [-17.648, 5.36, 20.795], [-17.649, 5.359, 19.063], [-16.207, 4.521, 18.575], [-19.096, 6.196, 22.04], [-19.098, 7.866, 23.29], [-19.096, 7.866, 25.024], [-17.65, 7.032, 25.52], [-19.093, 7.865, 20.791], [-19.091, 7.867, 19.058], [-17.647, 7.028, 18.576], [-14.756, 3.69, 22.039], [-14.754, 5.36, 23.29], [-14.756, 5.361, 25.024], [-13.309, 4.525, 25.513], [-14.759, 5.358, 20.79], [-14.761, 5.357, 19.057], [-13.318, 4.522, 18.563], [-16.203, 6.195, 22.043], [-16.202, 7.865, 23.293], [-16.203, 7.866, 25.027], [-14.755, 7.03, 25.517], [-16.204, 7.864, 20.794], [-16.204, 7.862, 19.062], [-14.761, 7.026, 18.575], [-11.865, 3.69, 22.03], [-11.863, 5.36, 23.281], [-11.864, 5.359, 25.016], [-10.419, 4.524, 25.507], [-11.867, 5.361, 20.777], [-11.869, 5.357, 19.041], [-10.419, 4.525, 18.557], [-13.311, 6.194, 22.034], [-13.308, 7.864, 23.286], [-13.31, 7.864, 25.02], [-11.863, 7.029, 25.51], [-13.311, 7.863, 20.783], [-13.316, 7.861, 19.048], [-11.871, 7.026, 18.539], [-8.974, 3.691, 22.026], [-8.974, 5.36, 23.278], [-8.974, 5.359, 25.013], [-7.53, 4.525, 25.51], [-8.971, 5.36, 20.775], [-8.972, 5.362, 19.04], [-7.521, 4.532, 18.542], [-10.419, 6.194, 22.027], [-10.419, 7.864, 23.278], [-10.419, 7.864, 25.013], [-8.974, 7.028, 25.507], [-10.424, 7.863, 20.774], [-10.422, 7.864, 19.037], [-8.972, 7.034, 18.558], [-2.41, 3.345, 15.264], [0.002, -0.004, 15.259], [-4.82, 1.67, 15.264], [-9.638, 3.342, 15.264], [-7.242, -0.022, 15.292], [-12.044, 1.687, 15.298], [-2.408, 0.84, 15.195], [-14.46, 2.498, 15.212], [-4.824, 4.177, 15.216], [-9.642, 0.839, 15.194], [-7.228, 2.483, 15.193], [-12.048, 4.191, 15.198], [-3.615, 0.0, 13.104], [-1.205, 1.67, 13.104], [-6.025, 3.339, 13.104], [-10.844, 0.0, 13.104], [-8.435, 1.67, 13.104], [-13.254, 3.339, 13.104], [-3.615, 2.504, 13.145], [-1.205, 4.174, 13.145], [-6.025, 0.835, 13.145], [-10.844, 2.504, 13.145], [-8.435, 4.174, 13.145], [-13.254, 0.835, 13.145], [-4.82, 1.67, 11.011], [-2.41, 3.339, 11.011], [-7.23, 0.0, 11.011], [-12.049, 1.67, 11.011], [-9.64, 3.339, 11.011], [0.0, 5.009, 11.011], [-4.82, 4.174, 10.988], [-2.41, 0.835, 10.988], [-7.23, 2.504, 10.988], [-12.049, 4.174, 10.988], [-9.64, 0.835, 10.988], [0.0, 2.504, 10.988], [-6.025, 3.339, 8.876], [-3.615, 0.0, 8.876], [-8.435, 1.67, 8.876], [-13.254, 3.339, 8.876], [-10.844, 0.0, 8.876], [-1.205, 1.67, 8.876], [-6.025, 0.835, 8.886], [-3.615, 2.504, 8.886], [-8.435, 4.174, 8.886], [-13.254, 0.835, 8.886], [-10.844, 2.504, 8.886], [-1.205, 4.174, 8.886], [-7.23, 0.0, 6.752], [-4.82, 1.67, 6.752], [-9.64, 3.339, 6.752], [0.0, 0.0, 6.752], [-12.049, 1.67, 6.752], [-2.41, 3.339, 6.752], [-7.23, 2.504, 6.758], [-4.82, 4.174, 6.758], [-9.64, 0.835, 6.758], [0.0, 2.504, 6.758], [-12.049, 4.174, 6.758], [-2.41, 0.835, 6.758]]}}, {"contact_thickness": "6 planes", "contact_strains": [-0.0083, -0.0284], "area_A2": 72.42, "weight": 0.5, "values": {"electron_barrier_eV": 1.233, "hole_barrier_eV": 1.461, "work_function_of_slab_underside_eV": 4.866, "vacuum_level_change_on_adding_sheet_eV": -0.773, "rigid_work_of_separation_J_per_m2": 0.411, "spacing_between_outer_planes_A": 3.336}, "largest_force_eV_per_A": 0.01, "structure_from_learned_potential": {"cell_A": [[0.0, 5.009, 0.0], [-14.459, 0.0, 0.0], [0.0, 0.0, 34.494]], "symbols": ["W", "N", "Si", "N", "N", "Si", "N", "W", "N", "Si", "N", "N", "Si", "N", "W", "N", "Si", "N", "N", "Si", "N", "W", "N", "Si", "N", "N", "Si", "N", "W", "N", "Si", "N", "N", "Si", "N", "W", "N", "Si", "N", "N", "Si", "N", "W", "N", "Si", "N", "N", "Si", "N", "W", "N", "Si", "N", "N", "Si", "N", "W", "N", "Si", "N", "N", "Si", "N", "W", "N", "Si", "N", "N", "Si", "N", "Ru", "Ru", "Ru", "Ru", "Ru", "Ru", "Al", "Al", "Al", "Al", "Al", "Al", "Ru", "Ru", "Ru", "Ru", "Ru", "Ru", "Al", "Al", "Al", "Al", "Al", "Al", "Ru", "Ru", "Ru", "Ru", "Ru", "Ru", "Al", "Al", "Al", "Al", "Al", "Al", "Ru", "Ru", "Ru", "Ru", "Ru", "Ru", "Al", "Al", "Al", "Al", "Al", "Al", "Ru", "Ru", "Ru", "Ru", "Ru", "Ru", "Al", "Al", "Al", "Al", "Al", "Al", "Ru", "Ru", "Ru", "Ru", "Ru", "Ru", "Al", "Al", "Al", "Al", "Al", "Al"], "positions_A": [[-12.32, 0.373, 23.985], [-12.316, 2.044, 25.253], [-12.319, 2.046, 26.98], [-10.869, 1.209, 27.472], [-12.33, 2.04, 22.716], [-12.338, 2.035, 21.003], [-10.905, 1.196, 20.469], [-13.768, 2.879, 24.0], [-13.765, 4.551, 25.265], [-13.768, 4.552, 26.99], [-12.316, 3.717, 27.485], [-13.77, 4.547, 22.734], [-13.773, 4.542, 21.024], [-12.341, 3.704, 20.502], [-9.431, 0.375, 23.951], [-9.425, 2.044, 25.221], [-9.428, 2.041, 26.95], [-7.982, 1.204, 27.45], [-9.439, 2.048, 22.668], [-9.443, 2.032, 20.948], [-7.982, 1.206, 20.451], [-10.875, 2.878, 23.967], [-10.868, 4.548, 25.236], [-10.872, 4.548, 26.965], [-9.425, 3.71, 27.459], [-10.875, 4.543, 22.69], [-10.892, 4.536, 20.975], [-9.45, 3.698, 20.389], [-6.543, 0.377, 23.94], [-6.543, 2.045, 25.21], [-6.541, 2.041, 26.941], [-5.1, 1.207, 27.459], [-6.531, 2.046, 22.662], [-6.534, 2.054, 20.946], [-5.072, 1.237, 20.393], [-7.986, 2.878, 23.94], [-7.984, 4.547, 25.211], [-7.984, 4.544, 26.942], [-6.542, 3.709, 27.45], [-8.003, 4.542, 22.662], [-7.992, 4.546, 20.944], [-6.533, 3.733, 20.454], [-3.651, 0.383, 23.969], [-3.66, 2.05, 25.237], [-3.654, 2.045, 26.965], [-2.209, 1.214, 27.485], [-3.649, 2.051, 22.687], [-3.631, 2.061, 20.969], [-2.186, 1.211, 20.502], [-5.095, 2.886, 23.949], [-5.104, 4.553, 25.22], [-5.099, 4.547, 26.95], [-3.657, 3.715, 27.472], [-5.086, 4.567, 22.671], [-5.082, 4.567, 20.956], [-3.622, 3.733, 20.473], [-0.756, 0.376, 24.002], [-0.761, 2.048, 25.265], [-0.758, 2.048, 26.99], [0.692, 1.215, 27.494], [-0.754, 2.044, 22.737], [-0.755, 2.042, 21.031], [0.673, 1.197, 20.518], [-2.206, 2.883, 23.987], [-2.212, 4.553, 25.254], [-2.207, 4.551, 26.981], [-0.759, 3.72, 27.494], [-2.196, 4.554, 22.722], [-2.187, 4.556, 21.012], [-0.75, 3.706, 20.526], [-2.431, 3.321, 17.693], [0.01, 0.013, 17.67], [-4.864, 1.589, 17.803], [-9.608, 3.4, 17.807], [-7.23, -0.003, 17.704], [-12.02, 1.686, 17.684], [-2.426, 0.826, 17.608], [-14.455, 2.516, 17.537], [-4.82, 4.111, 17.542], [-9.635, 0.878, 17.558], [-7.236, 2.505, 17.549], [-12.034, 4.181, 17.597], [-3.615, 0.0, 15.518], [-1.205, 1.67, 15.518], [-6.025, 3.339, 15.518], [-10.844, 0.0, 15.518], [-8.435, 1.67, 15.518], [-13.254, 3.339, 15.518], [-3.615, 2.504, 15.57], [-1.205, 4.174, 15.57], [-6.025, 0.835, 15.57], [-10.844, 2.504, 15.57], [-8.435, 4.174, 15.57], [-13.254, 0.835, 15.57], [-4.82, 1.67, 13.422], [-2.41, 3.339, 13.422], [-7.23, 0.0, 13.422], [-12.049, 1.67, 13.422], [-9.64, 3.339, 13.422], [0.0, 5.009, 13.422], [-4.82, 4.174, 13.386], [-2.41, 0.835, 13.386], [-7.23, 2.504, 13.386], [-12.049, 4.174, 13.386], [-9.64, 0.835, 13.386], [0.0, 2.504, 13.386], [-6.025, 3.339, 11.253], [-3.615, 0.0, 11.253], [-8.435, 1.67, 11.253], [-13.254, 3.339, 11.253], [-10.844, 0.0, 11.253], [-1.205, 1.67, 11.253], [-6.025, 0.835, 11.287], [-3.615, 2.504, 11.287], [-8.435, 4.174, 11.287], [-13.254, 0.835, 11.287], [-10.844, 2.504, 11.287], [-1.205, 4.174, 11.287], [-7.23, 0.0, 9.152], [-4.82, 1.67, 9.152], [-9.64, 3.339, 9.152], [0.0, 0.0, 9.152], [-12.049, 1.67, 9.152], [-2.41, 3.339, 9.152], [-7.23, 2.504, 9.114], [-4.82, 4.174, 9.114], [-9.64, 0.835, 9.114], [0.0, 2.504, 9.114], [-12.049, 4.174, 9.114], [-2.41, 0.835, 9.114], [-8.435, 1.67, 7.0], [-6.025, 3.339, 7.0], [-10.844, 0.0, 7.0], [-1.205, 1.67, 7.0], [-13.254, 3.339, 7.0], [-3.615, 5.009, 7.0], [-8.435, 4.174, 7.042], [-6.025, 0.835, 7.042], [-10.844, 2.504, 7.042], [-1.205, 4.174, 7.042], [-13.254, 0.835, 7.042], [-3.615, 2.504, 7.042]]}, "structure_after_dft": {"cell_A": [[0.0, 5.009, 0.0], [-14.459, 0.0, 0.0], [0.0, 0.0, 34.494]], "symbols": ["W", "N", "Si", "N", "N", "Si", "N", "W", "N", "Si", "N", "N", "Si", "N", "W", "N", "Si", "N", "N", "Si", "N", "W", "N", "Si", "N", "N", "Si", "N", "W", "N", "Si", "N", "N", "Si", "N", "W", "N", "Si", "N", "N", "Si", "N", "W", "N", "Si", "N", "N", "Si", "N", "W", "N", "Si", "N", "N", "Si", "N", "W", "N", "Si", "N", "N", "Si", "N", "W", "N", "Si", "N", "N", "Si", "N", "Ru", "Ru", "Ru", "Ru", "Ru", "Ru", "Al", "Al", "Al", "Al", "Al", "Al", "Ru", "Ru", "Ru", "Ru", "Ru", "Ru", "Al", "Al", "Al", "Al", "Al", "Al", "Ru", "Ru", "Ru", "Ru", "Ru", "Ru", "Al", "Al", "Al", "Al", "Al", "Al", "Ru", "Ru", "Ru", "Ru", "Ru", "Ru", "Al", "Al", "Al", "Al", "Al", "Al", "Ru", "Ru", "Ru", "Ru", "Ru", "Ru", "Al", "Al", "Al", "Al", "Al", "Al", "Ru", "Ru", "Ru", "Ru", "Ru", "Ru", "Al", "Al", "Al", "Al", "Al", "Al"], "positions_A": [[-12.328, 0.361, 24.194], [-12.327, 2.031, 25.445], [-12.328, 2.032, 27.178], [-10.881, 1.196, 27.668], [-12.331, 2.03, 22.945], [-12.332, 2.029, 21.212], [-10.889, 1.193, 20.719], [-13.775, 2.866, 24.198], [-13.774, 4.536, 25.447], [-13.775, 4.537, 27.18], [-12.328, 3.702, 27.672], [-13.776, 4.536, 22.949], [-13.775, 4.535, 21.216], [-12.332, 3.698, 20.73], [-9.437, 0.362, 24.186], [-9.435, 2.031, 25.437], [-9.436, 2.031, 27.171], [-7.991, 1.195, 27.663], [-9.439, 2.033, 22.933], [-9.44, 2.029, 21.198], [-7.991, 1.196, 20.714], [-10.882, 2.866, 24.19], [-10.88, 4.535, 25.441], [-10.882, 4.536, 27.175], [-9.436, 3.7, 27.665], [-10.882, 4.534, 22.939], [-10.887, 4.533, 21.205], [-9.443, 3.697, 20.697], [-6.546, 0.362, 24.183], [-6.546, 2.031, 25.434], [-6.546, 2.031, 27.169], [-5.101, 1.196, 27.665], [-6.543, 2.032, 22.931], [-6.544, 2.034, 21.197], [-5.094, 1.204, 20.699], [-7.991, 2.866, 24.183], [-7.991, 4.535, 25.434], [-7.991, 4.535, 27.169], [-6.546, 3.7, 27.663], [-7.995, 4.534, 22.93], [-7.993, 4.535, 21.194], [-6.544, 3.705, 20.715], [-3.654, 0.364, 24.189], [-3.656, 2.033, 25.44], [-3.655, 2.032, 27.174], [-2.21, 1.198, 27.671], [-3.653, 2.033, 22.937], [-3.649, 2.036, 21.201], [-2.203, 1.198, 20.729], [-5.1, 2.868, 24.185], [-5.102, 4.537, 25.436], [-5.1, 4.536, 27.17], [-3.656, 3.702, 27.668], [-5.097, 4.54, 22.933], [-5.096, 4.541, 21.199], [-3.647, 3.707, 20.719], [-0.762, 0.362, 24.197], [-0.763, 2.032, 25.447], [-0.762, 2.033, 27.18], [0.685, 1.198, 27.674], [-0.76, 2.032, 22.949], [-0.761, 2.032, 21.217], [0.681, 1.194, 20.729], [-2.208, 2.867, 24.194], [-2.21, 4.537, 25.444], [-2.209, 4.537, 27.178], [-0.763, 3.703, 27.673], [-2.205, 4.537, 22.945], [-2.203, 4.539, 21.212], [-0.759, 3.7, 20.73], [-2.41, 3.34, 17.402], [-0.0, 0.004, 17.402], [-4.832, 1.649, 17.429], [-9.633, 3.356, 17.432], [-7.227, 0.004, 17.401], [-12.048, 1.664, 17.397], [-2.414, 0.837, 17.368], [-14.458, 2.509, 17.347], [-4.817, 4.154, 17.346], [-9.638, 0.85, 17.351], [-7.232, 2.509, 17.346], [-12.05, 4.167, 17.365], [-3.615, 0.0, 15.261], [-1.205, 1.67, 15.261], [-6.025, 3.339, 15.261], [-10.844, 0.0, 15.261], [-8.435, 1.67, 15.261], [-13.254, 3.339, 15.261], [-3.615, 2.504, 15.279], [-1.205, 4.174, 15.279], [-6.025, 0.835, 15.279], [-10.844, 2.504, 15.279], [-8.435, 4.174, 15.279], [-13.254, 0.835, 15.279], [-4.82, 1.67, 13.149], [-2.41, 3.339, 13.149], [-7.23, 0.0, 13.149], [-12.049, 1.67, 13.149], [-9.64, 3.339, 13.149], [0.0, 5.009, 13.149], [-4.82, 4.174, 13.147], [-2.41, 0.835, 13.147], [-7.23, 2.504, 13.147], [-12.049, 4.174, 13.147], [-9.64, 0.835, 13.147], [0.0, 2.504, 13.147], [-6.025, 3.339, 11.012], [-3.615, 0.0, 11.012], [-8.435, 1.67, 11.012], [-13.254, 3.339, 11.012], [-10.844, 0.0, 11.012], [-1.205, 1.67, 11.012], [-6.025, 0.835, 11.01], [-3.615, 2.504, 11.01], [-8.435, 4.174, 11.01], [-13.254, 0.835, 11.01], [-10.844, 2.504, 11.01], [-1.205, 4.174, 11.01], [-7.23, 0.0, 8.89], [-4.82, 1.67, 8.89], [-9.64, 3.339, 8.89], [0.0, 0.0, 8.89], [-12.049, 1.67, 8.89], [-2.41, 3.339, 8.89], [-7.23, 2.504, 8.888], [-4.82, 4.174, 8.888], [-9.64, 0.835, 8.888], [0.0, 2.504, 8.888], [-12.049, 4.174, 8.888], [-2.41, 0.835, 8.888], [-8.435, 1.67, 6.761], [-6.025, 3.339, 6.761], [-10.844, 0.0, 6.761], [-1.205, 1.67, 6.761], [-13.254, 3.339, 6.761], [-3.615, 5.009, 6.761], [-8.435, 4.174, 6.777], [-6.025, 0.835, 6.777], [-10.844, 2.504, 6.777], [-1.205, 4.174, 6.777], [-13.254, 0.835, 6.777], [-3.615, 2.504, 6.777]]}}], "run_times": ["starting structure from the learned potential PET-MAD, 2 runs (130 to 142 atoms): 127 to 186 s each on 16 vCPUs (AMD EPYC).", "r²SCAN+rVV10 relaxation in our DFT code, 2 runs (130 to 142 atoms): 597 to 778 s each on 60 vCPUs (AMD EPYC).", "r²SCAN+rVV10 single point in our DFT code, 2 runs (130 to 142 atoms): 175 to 239 s each on 60 vCPUs (AMD EPYC).", "r²SCAN+rVV10 single points on the whole and its two parts in our DFT code, 2 runs (130 to 142 atoms): 162 to 199 s each on 60 vCPUs (AMD EPYC)."]}